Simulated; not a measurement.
{"material": "amorphous LaYO₃ on monolayer WS₂", "family": "amorphous insulators on monolayer channels", "design": {"channel": "WS2", "host": "Y", "guest": "La", "share": 0.5, "nitrogen": 0}, "what": "one periodic stack of partly crystallised LaYO₃ and monolayer WS₂, with two interfaces", "formula": "La21W12Y21H8O67S24", "method": "A stack is periodic, with one perfect trigonal prismatic sheet of 12 formula units between the two faces of a film of the insulator. The film was melted and quenched alone by the learned potential PET-MAD, with every mass set to 25 u, and four hydrogens on each face, which extra anions balance (two H₂O in an oxide). Restraints kept it within 21 Å, the anions apart, and each hydrogen on an anion near its face. That potential, with D3's dispersion, laid the sheet on the film and set the stack's height. Then r²SCAN+rVV10 relaxed its atoms for up to about eight steps at Γ, and r²SCAN at one other k-point lined up the sheet and the film's middle by the potentials at their atoms. The insulator's edges are medians over 6 cells of the glass alone, which PET-MAD quenched and r²SCAN relaxed. They are from PBE0 with 1/ε∞ of exact exchange, in one snapshot of PET-MAD's zero-point and 300 K vibrations. The sheet is cut from the 2H crystal, as r²SCAN+rVV10 relaxes that. Its edges are the free sheet's in HSE06, each moved as spin–orbit coupling moves r²SCAN's. The code is our DFT code, but for the crystal, the spin–orbit shifts and the glass's ε∞, which are VASP's.", "check_against_measurements": {"summary": "This method failed its check, against 20 barriers for holes by photoemission on MoS₂ and WS₂ of one or more layers. A change of insulator was 1.31 eV off (root mean square), where 0.5 was allowed and predicting no change gives 1.28. The values were 1.0 eV off, and the worst, one each of TiO₂ and ZnO, 2.5 eV. Three changes of channel on silica were 0.95 eV off, against 0.57. Six conduction edges by internal photoemission were from 0.4 eV too low to 1.4 eV too high. These figures are from before hydrogen was tethered to the anions in the melt. The channel's gap, which the barrier for electrons subtracts, is unchecked, as are the density, the permittivity and the bonds.", "properties": {}}, "caveats": ["The barriers rest on the dipoles of the film's faces, which the potential and the assumed amount of hydrogen set, and the standard errors leave that out. The potential feels no long-range field, and nothing keeps a film unpolarised. So a stack's barriers are for the film's middle, between faces whose own can differ by 2 eV. An insulator that is grown on a sheet may meet it quite differently, and its screening of the sheet's gap isn't included.", "A stack has a gap if r²SCAN gives it over 0.3 eV at its one k-point. The others are averaged in, and the mean is unsound if they are the majority.", "By our own rule, a cell is partly crystallised if its cations' strongest Bragg peak is over half a perfect crystal's. Glassy ones have 0.15 to 0.4 of it, and some lie between.", "The hybrid's gaps of these glasses can miss those of real films by about 2 eV either way. Silica's is 9.9 eV against a measured 8.9 (Afanas'ev and Stesmans, 2000).", "The quick quench leaves defects in some films, such as molecules of water, or silicon with under four anions."], "against_photoemission": "This very pair wasn't compared. In the check's Y₂O₃ on monolayer WS₂, the barrier for holes is 1.40 eV below one group's measured value. This design may miss by another amount.", "this_stack": {"electron_barrier_ev": 3.583, "hole_barrier_ev": -0.287, "r2scan_gap_at_one_k_point_ev": 0.954}, "mean_of_all_stacks": {"electron_barrier_ev": 3.255, "hole_barrier_ev": 0.04, "percent_with_a_gap": 100.0}, "partly_crystallised": true, "strongest_bragg_peak_of_the_cations": 0.633, "closest_pair_across_without_hydrogen": {"atoms": "S–O", "angstrom": 2.55}, "hydrogens_on_no_anion": 0, "quench_ps": 15.3, "structure_from_learned_potential": {"lattice_angstrom": [[10.97, 0.0, 0.0], [-5.485, 9.5, 0.0], [0.0, 0.0, 24.977]], "sites_fractional": [["W", 0.1632, 0.6461, 0.0502], ["S", 0.8273, 0.3118, 0.9875], ["S", 0.831, 0.3137, 0.1114], ["W", 0.328, 0.9785, 0.0528], ["S", 0.9966, 0.6462, 0.988], ["S", 0.9961, 0.645, 0.1124], ["W", 0.1623, 0.1461, 0.0507], ["S", 0.8292, 0.8114, 0.9875], ["S", 0.8298, 0.8134, 0.1134], ["W", 0.3298, 0.4798, 0.0504], ["S", 0.9963, 0.1446, 0.9873], ["S", 0.9953, 0.1462, 0.1124], ["W", 0.4965, 0.8133, 0.0508], ["S", 0.1632, 0.4798, 0.9872], ["S", 0.1605, 0.4774, 0.1118], ["W", 0.4968, 0.3136, 0.0521], ["S", 0.164, 0.9793, 0.9892], ["S", 0.1609, 0.9796, 0.1145], ["W", 0.6635, 0.646, 0.0511], ["S", 0.3309, 0.3127, 0.9885], ["S", 0.3293, 0.314, 0.113], ["W", 0.8293, 0.9787, 0.0502], ["S", 0.497, 0.6468, 0.9883], ["S", 0.4955, 0.6466, 0.1136], ["W", 0.6617, 0.1447, 0.0514], ["S", 0.3302, 0.815, 0.9885], ["S", 0.3284, 0.8105, 0.1131], ["W", 0.8283, 0.4797, 0.05], ["S", 0.492, 0.1438, 0.9919], ["S", 0.4972, 0.1465, 0.1151], ["W", 0.9953, 0.813, 0.0508], ["S", 0.6604, 0.4779, 0.9882], ["S", 0.6651, 0.4806, 0.1139], ["W", 0.996, 0.3113, 0.0492], ["S", 0.6619, 0.9797, 0.9881], ["S", 0.6636, 0.9797, 0.1135], ["O", 0.0335, 0.7526, 0.3557], ["La", 0.912, 0.9686, 0.443], ["O", 0.9675, 0.9287, 0.635], ["O", 0.643, 0.8281, 0.4411], ["O", 0.0347, 0.4746, 0.3119], ["Y", 0.3829, 0.0065, 0.5522], ["Y", 0.4474, 0.2865, 0.6475], ["O", 0.2126, 0.6481, 0.222], ["O", 0.4608, 0.5794, 0.3774], ["Y", 0.6579, 0.9628, 0.5194], ["La", 0.5288, 0.4528, 0.3155], ["O", 0.3727, 0.7262, 0.318], ["O", 0.8415, 0.9404, 0.5379], ["O", 0.4769, 0.9534, 0.4736], ["Y", 0.0624, 0.0882, 0.5708], ["O", 0.3489, 0.4799, 0.2626], ["O", 0.5457, 0.5229, 0.6387], ["O", 0.6665, 0.7985, 0.6735], ["O", 0.5698, 0.993, 0.5954], ["Y", 0.8738, 0.0018, 0.6959], ["O", 0.7484, 0.2325, 0.2378], ["O", 0.8622, 0.3921, 0.7902], ["La", 0.8864, 0.1824, 0.3189], ["O", 0.5216, 0.7297, 0.5509], ["O", 0.7313, 0.1072, 0.7004], ["O", 0.1451, 0.0206, 0.4229], ["O", 0.0384, 0.9757, 0.7453], ["O", 0.8851, 0.7535, 0.4638], ["La", 0.1759, 0.1867, 0.7872], ["O", 0.9957, 0.2524, 0.854], ["La", 0.207, 0.7896, 0.2951], ["O", 0.6381, 0.5346, 0.5351], ["Y", 0.8256, 0.18, 0.7861], ["O", 0.1657, 0.5661, 0.4223], ["La", 0.5679, 0.1691, 0.4132], ["O", 0.7134, 0.5927, 0.7683], ["O", 0.0149, 0.6965, 0.7438], ["La", 0.629, 0.5827, 0.4448], ["O", 0.7118, 0.4092, 0.4423], ["O", 0.3668, 0.461, 0.4802], ["O", 0.2941, 0.2638, 0.5816], ["O", 0.6384, 0.0427, 0.3361], ["La", 0.3738, 0.6962, 0.4704], ["O", 0.4828, 0.2041, 0.5051], ["O", 0.7381, 0.6099, 0.3574], ["O", 0.6623, 0.3247, 0.33], ["O", 0.8496, 0.9524, 0.3498], ["O", 0.7835, 0.2023, 0.5268], ["Y", 0.5252, 0.0892, 0.715], ["La", 0.0034, 0.3531, 0.4771], ["Y", 0.3846, 0.0345, 0.8388], ["O", 0.4443, 0.9262, 0.2311], ["Y", 0.0862, 0.604, 0.5935], ["O", 0.2478, 0.7647, 0.5343], ["La", 0.9149, 0.7728, 0.809], ["Y", 0.5371, 0.132, 0.2802], ["O", 0.3086, 0.3208, 0.7081], ["O", 0.3619, 0.0052, 0.339], ["Y", 0.219, 0.7044, 0.7535], ["O", 0.9291, 0.6613, 0.6283], ["Y", 0.24, 0.4953, 0.3466], ["O", 0.9513, 0.5074, 0.5234], ["O", 0.33, 0.9329, 0.7581], ["Y", 0.5992, 0.8268, 0.3521], ["Y", 0.2944, 0.2181, 0.4756], ["O", 0.3937, 0.2236, 0.8167], ["O", 0.1433, 0.975, 0.8539], ["O", 0.1805, 0.99, 0.528], ["O", 0.1497, 0.2592, 0.3304], ["O", 0.0743, 0.1869, 0.4902], ["O", 0.6403, 0.7358, 0.2774], ["Y", 0.2394, 0.1117, 0.3462], ["O", 0.7914, 0.9414, 0.7896], ["O", 0.87, 0.2688, 0.4022], ["O", 0.5819, 0.3099, 0.7221], ["O", 0.3658, 0.0604, 0.6453], ["La", 0.1275, 0.8871, 0.6773], ["La", 0.7675, 0.7321, 0.5938], ["Y", 0.7105, 0.3804, 0.5299], ["La", 0.8742, 0.496, 0.3718], ["O", 0.6718, 0.3201, 0.618], ["O", 0.5973, 0.1105, 0.7986], ["O", 0.9797, 0.1809, 0.6285], ["La", 0.4411, 0.7645, 0.6329], ["O", 0.5665, 0.2054, 0.8916], ["O", 0.9701, 0.4224, 0.6539], ["O", 0.2485, 0.5252, 0.601], ["La", 0.644, 0.3753, 0.8188], ["Y", 0.4132, 0.4887, 0.5634], ["O", 0.1932, 0.6743, 0.8385], ["O", 0.0148, 0.2243, 0.7394], ["O", 0.9247, 0.6611, 0.2453], ["La", 0.1039, 0.8002, 0.4611], ["Y", 0.4321, 0.6965, 0.2373], ["La", 0.8266, 0.4917, 0.6968], ["La", 0.0037, 0.5023, 0.8695], ["La", 0.9929, 0.4638, 0.222], ["O", 0.2316, 0.7511, 0.6588], ["Y", 0.7907, 0.2061, 0.6179], ["La", 0.2033, 0.255, 0.2332], ["O", 0.3235, 0.5957, 0.7196], ["O", 0.0098, 0.2651, 0.2314], ["O", 0.0851, 0.9808, 0.2687], ["La", 0.522, 0.5734, 0.7233], ["Y", 0.1439, 0.3717, 0.6719], ["O", 0.8528, 0.5818, 0.865], ["O", 0.4105, 0.2701, 0.3963], ["O", 0.391, 0.2298, 0.2716], ["Y", 0.868, 0.7873, 0.3064], ["H", 0.9, 0.6726, 0.2093], ["H", 0.7603, 0.1768, 0.2107], ["H", 0.0923, 0.9484, 0.2335], ["H", 0.4132, 0.9261, 0.195], ["H", 0.6913, 0.8925, 0.7952], ["H", 0.1314, 0.9846, 0.8917], ["H", 0.6313, 0.178, 0.9052], ["H", 0.9824, 0.205, 0.8878]]}, "structure_after_r2scan": {"lattice_angstrom": [[10.97, 0.0, 0.0], [-5.485, 9.5, 0.0], [0.0, 0.0, 24.977]], "sites_fractional": [["W", 0.1424, 0.6102, 0.049], ["S", 0.8064, 0.275, 0.9851], ["S", 0.8084, 0.2767, 0.1104], ["W", 0.3073, 0.942, 0.0507], ["S", 0.9754, 0.611, 0.9863], ["S", 0.9736, 0.6092, 0.1108], ["W", 0.1404, 0.1098, 0.049], ["S", 0.8078, 0.776, 0.9853], ["S", 0.8068, 0.7763, 0.1118], ["W", 0.3079, 0.4435, 0.0484], ["S", 0.9746, 0.1088, 0.9854], ["S", 0.9734, 0.11, 0.1115], ["W", 0.474, 0.7771, 0.0487], ["S", 0.1418, 0.444, 0.9853], ["S", 0.1406, 0.4419, 0.1112], ["W", 0.475, 0.276, 0.0488], ["S", 0.1418, 0.9429, 0.9872], ["S", 0.1393, 0.943, 0.1127], ["W", 0.6419, 0.6093, 0.0485], ["S", 0.3079, 0.276, 0.9859], ["S", 0.3085, 0.277, 0.1111], ["W", 0.8075, 0.9426, 0.0485], ["S", 0.4748, 0.6104, 0.9859], ["S", 0.4749, 0.6101, 0.1116], ["W", 0.6395, 0.109, 0.0487], ["S", 0.3078, 0.7778, 0.986], ["S", 0.3073, 0.7744, 0.1123], ["W", 0.8067, 0.4423, 0.0477], ["S", 0.4702, 0.1061, 0.9874], ["S", 0.4755, 0.1108, 0.1128], ["W", 0.9734, 0.7768, 0.0489], ["S", 0.64, 0.4418, 0.9849], ["S", 0.6421, 0.443, 0.1116], ["W", 0.9746, 0.2761, 0.0479], ["S", 0.6404, 0.9431, 0.9856], ["S", 0.6415, 0.9433, 0.1117], ["O", 0.0378, 0.7656, 0.3544], ["La", 0.9195, 0.9807, 0.4437], ["O", 0.9726, 0.9423, 0.6351], ["O", 0.6491, 0.8401, 0.4415], ["O", 0.0467, 0.4921, 0.3101], ["Y", 0.3925, 0.0217, 0.5541], ["Y", 0.4543, 0.3014, 0.648], ["O", 0.219, 0.6456, 0.2141], ["O", 0.4656, 0.5908, 0.3786], ["Y", 0.6656, 0.977, 0.5203], ["La", 0.5295, 0.4502, 0.3197], ["O", 0.3754, 0.7292, 0.3168], ["O", 0.8482, 0.9551, 0.5383], ["O", 0.4844, 0.9679, 0.4754], ["Y", 0.0681, 0.102, 0.5715], ["O", 0.3569, 0.4857, 0.2639], ["O", 0.553, 0.5371, 0.6392], ["O", 0.6726, 0.813, 0.6757], ["O", 0.5798, 0.0088, 0.5967], ["Y", 0.881, 0.0153, 0.6964], ["O", 0.7487, 0.2356, 0.2372], ["O", 0.8704, 0.4077, 0.7911], ["La", 0.8866, 0.1861, 0.3205], ["O", 0.5309, 0.7435, 0.5508], ["O", 0.7394, 0.1233, 0.7017], ["O", 0.1518, 0.0288, 0.4255], ["O", 0.0466, 0.9898, 0.745], ["O", 0.8891, 0.7634, 0.4668], ["La", 0.1857, 0.2021, 0.7862], ["O", 0.9951, 0.2682, 0.857], ["La", 0.2076, 0.7913, 0.2958], ["O", 0.6409, 0.5429, 0.5361], ["Y", 0.8325, 0.1943, 0.7858], ["O", 0.1699, 0.58, 0.4216], ["La", 0.5753, 0.1791, 0.4159], ["O", 0.7184, 0.6063, 0.7713], ["O", 0.0235, 0.71, 0.745], ["La", 0.6377, 0.5974, 0.4463], ["O", 0.7201, 0.4206, 0.4433], ["O", 0.3661, 0.4707, 0.481], ["O", 0.2989, 0.2779, 0.583], ["O", 0.6405, 0.0471, 0.3377], ["La", 0.3801, 0.7093, 0.471], ["O", 0.49, 0.2183, 0.5068], ["O", 0.7433, 0.6199, 0.3569], ["O", 0.668, 0.3291, 0.3307], ["O", 0.8539, 0.9601, 0.3496], ["O", 0.7906, 0.2177, 0.5271], ["Y", 0.5331, 0.1053, 0.7148], ["La", 0.013, 0.3678, 0.4786], ["Y", 0.3921, 0.0493, 0.8382], ["O", 0.4466, 0.9289, 0.2297], ["Y", 0.0948, 0.6177, 0.5951], ["O", 0.2579, 0.7795, 0.5367], ["La", 0.9237, 0.7892, 0.8075], ["Y", 0.5394, 0.134, 0.2819], ["O", 0.3152, 0.3326, 0.7089], ["O", 0.3611, 0.005, 0.3387], ["Y", 0.2284, 0.7198, 0.7532], ["O", 0.9375, 0.6756, 0.6281], ["Y", 0.246, 0.5033, 0.349], ["O", 0.9621, 0.5255, 0.5236], ["O", 0.3398, 0.9496, 0.7588], ["Y", 0.6045, 0.833, 0.3528], ["Y", 0.3007, 0.2295, 0.4769], ["O", 0.4017, 0.2412, 0.8218], ["O", 0.1509, 0.9858, 0.8541], ["O", 0.188, 0.0031, 0.5309], ["O", 0.1555, 0.2662, 0.3299], ["O", 0.0807, 0.1986, 0.4902], ["O", 0.6474, 0.7496, 0.2758], ["Y", 0.2392, 0.1095, 0.3482], ["O", 0.8014, 0.9585, 0.7912], ["O", 0.884, 0.2796, 0.4022], ["O", 0.5871, 0.3249, 0.7236], ["O", 0.3748, 0.0752, 0.6463], ["La", 0.1359, 0.9021, 0.6765], ["La", 0.7741, 0.7456, 0.5934], ["Y", 0.7201, 0.3949, 0.5312], ["La", 0.8819, 0.5089, 0.3729], ["O", 0.6784, 0.3324, 0.6193], ["O", 0.6056, 0.1319, 0.8001], ["O", 0.9861, 0.1945, 0.6294], ["La", 0.4501, 0.7793, 0.6332], ["O", 0.5805, 0.2104, 0.8968], ["O", 0.9777, 0.4363, 0.6549], ["O", 0.2559, 0.539, 0.6017], ["La", 0.6509, 0.3903, 0.8196], ["Y", 0.4196, 0.5017, 0.5639], ["O", 0.2059, 0.691, 0.8392], ["O", 0.0229, 0.2393, 0.7405], ["O", 0.942, 0.6778, 0.2436], ["La", 0.1089, 0.8084, 0.4663], ["Y", 0.4385, 0.7008, 0.2387], ["La", 0.8325, 0.5055, 0.6963], ["La", 0.0115, 0.5173, 0.8664], ["La", 0.9949, 0.4667, 0.2227], ["O", 0.2404, 0.7648, 0.6605], ["Y", 0.7986, 0.2194, 0.6187], ["La", 0.2085, 0.2615, 0.2373], ["O", 0.3261, 0.6041, 0.7209], ["O", 0.0083, 0.2662, 0.2283], ["O", 0.0889, 0.9913, 0.269], ["La", 0.5286, 0.5879, 0.7241], ["Y", 0.1527, 0.3863, 0.6725], ["O", 0.8582, 0.5956, 0.869], ["O", 0.4136, 0.2751, 0.396], ["O", 0.3949, 0.23, 0.272], ["Y", 0.8715, 0.7961, 0.3053], ["H", 0.923, 0.694, 0.2074], ["H", 0.7748, 0.1824, 0.2138], ["H", 0.1046, 0.9565, 0.2357], ["H", 0.404, 0.9235, 0.1955], ["H", 0.7005, 0.9033, 0.7951], ["H", 0.1371, 0.9969, 0.8915], ["H", 0.6472, 0.178, 0.8926], ["H", 0.9825, 0.2125, 0.8886]]}, "definitions": "The barrier for holes is the channel's valence edge less the insulator's, and that for electrons is the insulator's conduction edge less the channel's. By our own rule, the glass's valence edge passes over one filled level for every 20 anions, which in oxides usually puts it 0.2 to 0.7 eV under the highest, and with nitrogen can put it further. Its conduction edge passes over up to as many empty levels that are spread over fewer than ten atoms.", "run_times": ["r²SCAN and HSE06 on the channel in our DFT code, 2 runs (3 to 12 atoms): 22 to 28 s each on 16 vCPUs (AMD EPYC, Intel Xeon).", "melt, quench and vibrations of the glass with PET-MAD, 6 runs (95 atoms): 1,310 to 1,797 s each on 4 vCPUs (AMD EPYC).", "r²SCAN relaxation of the glass in our DFT code, 6 runs (95 atoms): 314 to 618 s each on 16 vCPUs (AMD EPYC, Intel Xeon).", "levels of the glass in our DFT code, once with HSE06 and twice with dielectric-dependent PBE0, 6 runs (95 atoms): 247 to 301 s each on 16 vCPUs (AMD EPYC).", "melt and quench of the film with PET-MAD, 16 runs (117 atoms): 1,186 to 2,096 s each on 4 vCPUs (AMD EPYC).", "relaxation of the sheet on the film with PET-MAD and D3, 16 runs (153 atoms): 379 to 645 s each on 4 vCPUs (AMD EPYC).", "r²SCAN+rVV10 relaxation of the stack in our DFT code, 16 runs (153 atoms): 76 to 275 s each on 16 vCPUs (AMD EPYC, Intel Xeon)."]}